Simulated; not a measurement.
{"step": "PF2* → PF* + F*", "face": "NiSi₂(111)", "about": "Part of a network of reactions for the thermal atomic layer deposition of NiSi2 on itself. The slab was cut from the crystal at rev-vdW-DF2's lattice (a = 5.437 Å), and is 10.9 Å thick, with its lowest 50% of atoms held and Si outermost. In rev-vdW-DF2 it had the lowest surface energy of 18 endings of 9 low-index faces that aren't polar, each in its smallest cell, at chemical potentials midway between those of the film's equilibria with its two neighbouring solids. In rev-vdW-DF2's tests of this slab with Cl, CO and an adatom, a finer k-mesh than the energies' moved an energy of adsorption by up to 0.02 eV (2.5%), a wider cell (where the site was the same) by 0.009 eV (1.1%), and more held layers by 0.01 eV (1.2%), where the percentages are of those energies' mean size.", "method": "Plane-wave PAW DFT in our DFT code. rev-vdW-DF2 made the structures and vibrations, from starts that learned potentials proposed, and r²SCAN+rVV10, optB88-vdW and RPBE are single points on those structures. optB88-vdW is close kin to rev-vdW-DF2, so their agreement shows little, and RPBE has no dispersion, so it binds large fragments too weakly. A star marks what is adsorbed. Each fragment is alone in its cell on a clean face, where a film that grows is crowded and rough. Energies are electronic, with no zero-point energy unless they say so. The slab is Ni36Si72, with its lowest 54 atoms held, in a cell of 1.15 nm² by 27.5 Å, with a dipole correction. Its k-mesh is 2×2 shifted for structures and 3×3 shifted for energies, which are extrapolated from a Gaussian smearing of 0.2 eV. Each energy had a search for lower electronic states. rev-vdW-DF2's also tested for a magnet, and the other methods have spin only where it found one. Wavenumbers are with the slab held still, so by the reduced mass the stretch of a bond to one of its atoms is too low, by up to about half where that atom is much the lighter. Reactants and products are each at their lowest found, and apart, from runs that aren't among those timed here. Atoms count as bonded within 1.22 times the sum of their covalent radii plus 0.1 Å, and hollows of different stacking aren't told apart.", "search": "The learned potential PET-MAD began 18 scans and 40 guesses with the bonds half made, and refined the lowest, which it also tried at 24 other places. Another learned potential climbed from 32 copies of the lowest tops. DFT tried 4 of the lowest paths, and a lower one may exist. Moves between sites and conformers are taken to be faster than the step. One calculator jumped between all these structures, which is the likely cause of any warning on its trajectory's energy.", "known_errors": ["Against 15 barriers of small molecules on Ru, Rh, Ir and NiAl, derived from measurements (three are those of functionals that match molecular beams, one of them RPBE), the mean absolute error was 0.41 eV (46% of the mean size) in rev-vdW-DF2, 0.50 (55%) in r²SCAN+rVV10, 0.35 (39%) in optB88-vdW and 0.16 (18%) in RPBE. On average rev-vdW-DF2 put the 7 from the gas 0.56 eV (77%) too low, the 5 splittings on the surface 0.29 eV (31%) too low and the 3 recombinations 0.28 eV (22%) too high. In rev-vdW-DF2, 29 differences between them of over 0.2 eV (0.87 on average) were 58% off, and 86% had the right sign. So rev-vdW-DF2 missed our pass mark (0.2 eV and 25%, with differences under 50% off and 85% right in sign). RPBE met it. Trends between faces are barely tested. No measured case had a halogen, a precursor or a large ligand, or was on Mo or a silicide.", "A random 162 steps were searched again on PET-MAD alone, about three times as hard and from another seed. In rev-vdW-DF2 its top was over 0.1 eV lower (about 14% of a typical barrier) in 24, and that much higher in 11. Only 10 of the lower ones were converged saddles that lead to the products, and those were at most 0.5 eV lower.", "As a test of the program alone, VASP made r²SCAN+rVV10 single points on the same structures for 1099 steps of smaller fragments without spin. Its barriers differed from our DFT code's by a mean 0.004 eV (0.6% of their mean size), and by at most 0.03."], "outcome": "The top is a saddle that was converged on DFT's forces, with a negative curvature along its mode. DFT relaxations from its two sides gave the structures before and after it. Those could stop at 0.05 eV/Å, so either may be a shelf and no true minimum.", "top_above_the_reactants_eV": {"rev-vdW-DF2": 0.68, "r²SCAN+rVV10": 0.82, "optB88-vdW": 0.7, "RPBE": 0.79, "range": "0.14 eV, 19% of their mean size (0.14 eV without RPBE)"}, "reaction_energy_eV": {"rev-vdW-DF2": -0.97, "r²SCAN+rVV10": -1.05, "optB88-vdW": -0.94, "RPBE": -0.92, "range": "0.13 eV, 13% of their mean size (0.11 eV without RPBE)", "signs": "agree"}, "rates": {"about": "By transition-state theory, at kT/h over the highest in free energy of the top and the two sides, with no tunnelling, diffusion or count of equivalent paths. Where two fragments meet, a constant is per site, and is to be multiplied by both coverages. The adsorbate's atoms vibrate harmonically on a rigid slab, with imaginary modes and those under 50 cm⁻¹ raised to that, which understates the entropy of what is loosely bound.", "°C": [200, 300, 400], "forward": {"rev-vdW-DF2_zero_point_change_to_the_top_eV": -0.03, "rev-vdW-DF2_prefactor_over_the_top_at_300_°C_per_s": "1.7e+12", "log10_rate_constant_per_s": {"rev-vdW-DF2": [5.3, 6.5, 7.4], "r²SCAN+rVV10": [3.8, 5.3, 6.4], "optB88-vdW": [5.1, 6.4, 7.3], "RPBE": [4.2, 5.6, 6.6], "range": [1.5, 1.2, 1.0], "range_without_RPBE": [1.5, 1.2, 1.0]}}, "backward": {"rev-vdW-DF2_zero_point_change_to_the_top_eV": -0.02, "rev-vdW-DF2_prefactor_over_the_top_at_300_°C_per_s": "5.6e+12", "log10_rate_constant_per_s": {"rev-vdW-DF2": [-4.7, -1.6, 0.6], "r²SCAN+rVV10": [-7.0, -3.5, -1.1], "optB88-vdW": [-4.5, -1.4, 0.7], "RPBE": [-5.2, -2.1, 0.2], "range": [2.5, 2.1, 1.8], "range_without_RPBE": [2.5, 2.1, 1.8]}}}, "in_rev-vdW-DF2": {"apart": {"PF2*": "P to 1 Si", "F*": "F to 1 Si", "PF*": "P to 1 Ni and 2 Si"}, "along_the_path": {"before": {"eV_against_the_top_on_the_structures_mesh": -0.68, "parting_F1–P2_Å": 1.62, "bonded": "P to 1 Si"}, "top": {"eV_against_the_top_on_the_structures_mesh": 0.0, "parting_F1–P2_Å": 1.89, "bonded": "F to 1 Si; P to 1 Si"}, "after": {"eV_against_the_top_on_the_structures_mesh": -1.59, "parting_F1–P2_Å": 3.55, "bonded": "F to 1 Si; P to 1 Ni and 2 Si"}}, "at_the_top": {"bonds_to_the_slab_Å": {"F1–Si(s)": [2.0], "P2–Si(s)": [2.32]}, "own_bonds_Å": {"F1–P2": 1.89, "P2–F3": 1.62}, "bader_charge_e": -0.69, "bader_charges_e": {"F1": -0.79, "P2": 0.88, "F3": -0.78}, "work_function_eV": {"clean": 4.74, "with_it": 4.92}, "largest_move_of_a_slab_atom_Å": 0.14, "wavenumbers_cm-1": "225i 44 94 128 161 242 310 367 722", "structure_Å": "F1 0.00 0.00 1.76; P2 -1.45 1.19 1.94; F3 -0.54 1.98 3.03; Si(s) 0.55 -0.76 0.00; Si(s) -1.32 2.47 0.01"}}, "run_times": ["a search for a fragment's poses with the learned potential PET-MAD (111 atoms): 680 s on 16 vCPUs (AMD EPYC).", "a search for a step's saddles with the learned potential PET-MAD (111 atoms): 1,611 s on 16 vCPUs (AMD EPYC).", "rev-vdW-DF2 search for a saddle and its ends in our DFT code, with the learned potential PET-MAD choosing the steps, 2 runs (111 atoms): 824 to 1,325 s each on 16 vCPUs (AMD EPYC, Intel Xeon).", "rev-vdW-DF2 relaxation of a slab in our DFT code (108 atoms): 33 s on 16 vCPUs (AMD EPYC).", "rev-vdW-DF2 single point on a slab in our DFT code, with a search for lower electronic states, 3 runs (108 to 111 atoms): 26 to 906 s each on 16 vCPUs (AMD EPYC, Intel Xeon).", "r²SCAN+rVV10 single point on a slab in our DFT code, with a search for lower electronic states, 2 runs (108 to 111 atoms): 128 to 216 s each on 16 vCPUs (AMD EPYC, Intel Xeon).", "optB88-vdW single point on a slab in our DFT code, with a search for lower electronic states, 2 runs (108 to 111 atoms): 47 to 247 s each on 16 vCPUs (AMD EPYC, Intel Xeon).", "RPBE single point on a slab in our DFT code, with a search for lower electronic states, 2 runs (108 to 111 atoms): 41 to 45 s each on 16 vCPUs (AMD EPYC).", "searches for saddles and their ends with a learned potential, and not DFT (111 atoms): 20 s on one shared H100.", "rev-vdW-DF2 force constants of an adsorbate by finite differences in our DFT code (111 atoms): 232 s on 16 vCPUs (AMD EPYC)."]}